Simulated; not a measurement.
{"formula": "Sc4NiAg3", "space_group": "P4/mmm", "property": "phonon-limited electrical resistivity", "method": {"name": "An attempt at harmonic phonons and their coupling to the electrons by linear response in r²SCAN, without spin–orbit coupling, and then at the Boltzmann equation, whose result our own script scales to the converged plasma energy", "program": "dft", "known_error": "In our tests, several metals that have been made had an imaginary phonon in PBEsol, and of the 48 that didn't, three had one in r²SCAN."}, "notes": ["The DFT code relaxed the crystal again in r²SCAN, where its volume is the same. Linear response gave its harmonic phonons and their coupling to the electrons, on a mesh that stands for a supercell 13 Å wide. The electrons' smearing of 0.4 eV, with which the phonons were calculated, can hide a weak charge-density wave. For the sums over the Fermi surface, the phonons and their coupling were interpolated onto a much denser mesh.", "Spin fluctuations are left out, and if they are strong here they would add to the resistivity."], "caution": "Some of these results are doubtful; see the notes after them.", "values": {"resistivity_300K_microohm_cm": null}, "structure": {"cell": {"a": 3.294, "c": 13.851}, "sites": [["Sc", "2g", 0, 0, 0.1085], ["Sc", "2g", 0, 0, 0.3699], ["Ni", "1c", 0.5, 0.5, 0], ["Ag", "1d", 0.5, 0.5, 0.5], ["Ag", "2h", 0.5, 0.5, 0.2404]], "relaxed_in": "r²SCAN", "starting_structure": "a calculated one from the Alexandria database"}, "ground_state": {"method": "r²SCAN", "program": "dft", "energy_above_hull_meV_per_atom": 11, "magnetic_order": "none"}, "notes_on_the_results": {"notes": ["No value is given. Its phonons are real at the calculated wavevectors but come out imaginary between them, as they do in a crystal that is nearly unstable, or on a mesh that is too coarse. One such is 0.4i meV, which may be a real instability or the interpolation's fault. There were 3 runs, in which the phonons' mesh, the k-points and the Fermi surface's mesh stood for supercells of the following widths. At 13, 40 and 105 Å, a calculated phonon was imaginary, at 0.9i meV. At 13, 53 and 105 Å, some phonons came out imaginary between the calculated wavevectors, and λ was 0.52. At 20, 59 and 118 Å, some phonons came out imaginary between the calculated wavevectors. No larger mesh was tried, by our limits on a calculation's memory and time. The last run that gave numbers is the one at 13, 53 and 105 Å.", "The run's numbers follow all the same. They may be far off.", "By the Boltzmann equation, phonons give a perfect crystal 22.7 μΩ cm at 300 K, as the inverse of its mean conductivity. It is 22.4 in the plane of a and b, and 23.2 along c.", "Carriers, in r²SCAN: a plasma energy of 5.35 eV, 0.72 states per eV per atom at the Fermi level, and a root mean square speed of 0.53 × 10⁶ m/s. The plasma energy is a root mean square over directions. It is 5.35 in the plane of a and b, and 5.34 along c.", "Scattering: λ = 0.52, and λ_tr = 0.62 with each collision counted by how much it turns the current. Half of λ_tr comes from phonons under 8.2 meV. The lifetime, by Drude's formula, is 7.54 fs.", "In μΩ cm, the resistivity is 1207 λ_tr over the square of the plasma energy in eV, times 0.98 for how fully 300 K excites the phonons, and times 0.89 for the rest: the current favours the states that scatter least, and the bands change within kT of the Fermi level. With only the temperature and the phonons' excitation changed, as in Ziman's formula, it rises by 0.346% per K at 300 K, and falls to 4.71 μΩ cm at 77 K, where that formula errs high. Half of the resistivity at 77 K comes from phonons under 7.5 meV.", "The mean free path, weighted by the current, is 4.60 nm. A square wire 8 nm wide along a, the best of three directions at right angles, would have 28.0 μΩ cm, if its walls scatter every electron diffusely. Wires in other directions may differ: in our two tests on cubic metals, they gave up to 7% more in NiAl, and about twice as much in ReO₃.", "By Drude's formula, the resistivity is scaled from the plasma energy on the Fermi surface's mesh to the converged one. The mean free path isn't scaled, and its change with the mesh isn't given. With an eighth of the points on the mesh for the Fermi surface, the resistivity comes out 2% higher, and changes by up to 3% along single directions, and the wire's differs by 3%. The full mesh's density of states is within 3% of the converged one. These numbers are from the run at 13, 53 and 105 Å. At q = (0, 0, 0.5) and q = (0.5, 0.5, 0.5) in the reciprocal axes of the cell that is given, where a distortion would double the primitive cell, the phonons are merely interpolated, so an instability there could be missed. The usual correction of the interpolated phonons, from a finer mesh of k-points, couldn't be had, so they are interpolated plainly, which can put λ a fifth or more off."]}, "run_times": {"this_property": ["r²SCAN single point, 2 runs (8 atoms): 8 s (64 k-points) and 23 s (576 k-points) on 4 vCPUs (Intel Xeon).", "r²SCAN relaxation (8 atoms, 256 k-points, 2 steps): 16 s on 4 vCPUs (Intel Xeon).", "r²SCAN DFPT electron–phonon coupling with its ground state, Boltzmann resistivity and Eliashberg equations, completed despite an imaginary phonon, 2 runs (8 atoms): 15 min (432 k-points, 16-point q-mesh, 8,192-point fine k- and q-mesh) and 1.9 h (972 k-points, 36-point q-mesh, 7,776-point fine k- and q-mesh) on 60 vCPUs (Intel Xeon).", "r²SCAN DFPT electron–phonon coupling with its ground state, Boltzmann resistivity and Eliashberg equations (8 atoms, 1,024 k-points, 16-point q-mesh, 8,192-point fine k- and q-mesh): 14 min on 60 vCPUs (Intel Xeon).", "Together these used 142 vCPU-hours."]}}